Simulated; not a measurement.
{"formula": "K8At5Br3", "space_group": "R-3m", "property": "point defect", "of": {"defect": "F on Br's site"}, "method": {"name": "r²SCAN+rVV10 supercell at one k-point, searched from several starting structures in PBEsol, corrected for its size, and set against HSE06's band edges", "program": "VASP 6.6.1, with our DFT code for the band edges and the permittivity, and pydefect 0.10.1 for the correction", "known_error": "This sort of defect wasn't checked systematically, but donors' levels deeper than 0.1 eV were 0.4 eV from measured ones on average, and anion vacancies' 0.6 eV; formation energies were 0.5 eV off for Schottky and Frenkel pairs, nearly all in halides, and a like calculation of neutral oxygen vacancies was 0.8 eV off."}, "notes": ["Charges from +2 to −2 were calculated, in a supercell of 48 atoms whose images lie 9.8 Å apart. There, at one mean-value k-point, away from Γ, VASP relaxed 17 defect structures with PBEsol, and then, with r²SCAN+rVV10, the best at each charge that the defect held. A relaxation stops, often at its first step in the second functional, once it is predicted to gain under 4 meV more in the first or 8 meV in the second, and that gain is counted. One that runs out of steps may have up to 50 meV left. The size correction (after Kumagai and Oba) uses a static permittivity of 5.1.", "An electron that might trap itself beside it wasn't sought. Only the nearest neighbours are listed, so longer bonds may be left out.", "The remaining notes are on the crystal's structure and ground state.", "Nearly all the compounds of At from which the hull is built are copies of like elements' compounds, so a missing competing phase is likelier than usual.", "Spin–orbit coupling, left out unless a result names it, is strong in At. In our r²SCAN tests it raised four astatides' formation energies by 0.2 eV per At atom, lowered KAtF₄'s by as much, and narrowed the astatides' gaps by up to 0.9 eV.", "The gap in r²SCAN+rVV10 is typically 20 to 30% too narrow, by our tests.", "With spin–orbit coupling a gap in r²SCAN+rVV10 is usually too narrow, so it needn't be nearer the real one than the gap without."], "caution": "Some of these results are doubtful; see the notes after them.", "values": {"stable_charges": null, "transition_levels": null, "formation_energy_with_fermi_level_at_valence_band_top_eV": null, "formation_energy_with_fermi_level_in_mid_gap_eV": null}, "structure": {"cell": {"a": 9.811, "c": 24.129}, "sites": [["K", "6c", 0, 0, 0.2579], ["K", "18h", 0.1609, 0.8391, 0.5891], ["At", "3a", 0, 0, 0], ["At", "3b", 0, 0, 0.5], ["At", "9d", 0.5, 0, 0.5], ["Br", "9e", 0.5, 0, 0]], "relaxed_in": "r²SCAN+rVV10", "starting_structure": "a guess, made by putting other elements into another crystal's structure, with its cell estimated from like compounds, by learned potentials and a fit to DFT's volumes"}, "ground_state": {"method": "r²SCAN+rVV10", "program": "our DFT code", "energy_above_hull_meV_per_atom": 15, "magnetic_order": "none"}, "notes_on_the_results": {"notes": ["The band edges are HSE06's, by our DFT code, 4.0 eV apart. Aligned by the mean electrostatic potential, HSE06's valence-band top lies 0.32 eV below r²SCAN+rVV10's, and its conduction-band bottom 0.11 eV above r²SCAN+rVV10's, whose gap is 3.59 eV with the supercell's settings. These values leave out spin–orbit coupling, which narrows the ground state's gap by 0.81 eV. Unless it is said below, a deep level stays put while those edges move, so its depth changes by that edge's shift.", "The defect's levels aren't settled, since at a charge of +2 a run didn't finish or didn't settle.", "The study goes on without counting those runs of the defect, so none of the numbers below is settled. As the Fermi level rises through the gap, the defect's charge goes from +1 to 0. (+1/0) lies 0.98 eV above the valence-band top and 3.04 eV below the conduction-band bottom: its hole traps itself on a pair of At that were 4.72 Å apart. That comes from the closed shell's own orbital, counted from the band edge, which avoids the self-interaction that spreads such a carrier. This level moves with that edge, so HSE06's shift is no part of its depth. This study doesn't try the perfect crystal, which may trap a hole as deeply by itself.", "At a charge of 0, it has 3 K at 2.55 Å, where Br had 6 K at 3.36 Å (of which 3 K are now 4.10 to 4.44 Å away), and lies 1.0 Å off the site. At a charge of +1 the defect has the trapped hole. It is shared by two At, which close from 4.72 to 3.60 Å and hold 53% and 43% of its orbital.", "Formation energy, not settled: 0.80 eV with the Fermi level in mid-gap (−0.18 eV at the valence-band top and 0.80 eV at the conduction-band bottom), under the conditions of growth that favour the defect most, with chemical potentials, counted from the elements at 0 K, of −3.05 eV for F and −1.08 eV for Br, in equilibrium with solid KBr from the Materials Project and solid KF from the Materials Project. Where the energy is below zero, the defect would form until it had moved the Fermi level. These energies put the crystal 15 meV per atom above its competing phases of other formulas, which is within the functional's error, so it is taken as level with them, which narrows the chemical potentials' range or fixes them.", "At a charge of +1 the defect can capture an electron from the conduction-band bottom, which frees 3.04 eV. Its luminescence isn't settled, since its levels aren't, so these numbers are only for information. The atoms then move, by 17.5 amu^½ Å in mass-weighted distance, and give 1.30 eV to phonons, so the emission peaks at 1.73 eV. Of that relaxation, 0.09 eV is the correction for the cell's size, mostly for the ions' polarisation beyond it. The motion and its forces are only those within the cell. By the forces that set off that motion, the phonons' mean energy is 11 meV, and so the Huang–Rhys factor is 117. That makes the band 0.28 eV wide at half its height in the cold, and 0.62 eV at 300 K. The two states' parabolas cross 0.58 eV up, which is the classical barrier to capture without light. Any error in HSE06's gap passes into these energies.", "At a charge of +2 at least one starting structure didn't settle, or rearranged the whole cell, and is left out."]}, "run_times": {"this_property": ["Our DFT code, r²SCAN single point, 2 runs (16 atoms): 23 s (16 k-points) and 52 s (4×4×4 k-mesh) on 4 vCPUs (Intel Xeon).", "Our DFT code, r²SCAN single point with band energies (16 atoms, 16 k-points, bands at 26 k-points): 18 s on 16 vCPUs (Intel Xeon).", "Our DFT code, r²SCAN single point with band energies, 2 runs (16 atoms): 22 s (16 k-points, bands at 3 k-points) and 43 s (3×3×3 k-mesh, bands at 4 k-points) on 4 vCPUs (Intel Xeon).", "Our DFT code, HSE06 single point (16 atoms, 2×2×2 k-mesh): 39 s on 16 vCPUs (AMD EPYC).", "Our DFT code, r²SCAN DFPT Γ-point phonons, permittivity and Born charges with their ground state (16 atoms, 16 k-points, 144-point k-mesh for the field's response in a reduced basis): 12 min on 16 vCPUs (Intel Xeon).", "pydefect, finite-size charge corrections, 21 runs: 2 to 3 s each on 4 vCPUs, summing to 52 s.", "Its runs, timed or not, include those on the perfect crystal, and any on an element, but not those behind its hull of competing phases."]}}